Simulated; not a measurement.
{"formula": "LaYO2Te", "space_group": "I4mm", "property": "electronic permittivity and Born charges", "method": {"name": "HSE06 perturbation theory, with the ions held, on the structure from r²SCAN", "program": "dft", "known_error": "In our tests of HSE06 on 19 crystals without moments, the electronic permittivity was typically 2% from the measured one, and at worst 35% too low."}, "notes": ["The indices and the reflectance, at normal incidence, hold well below the gap and above the vibrations, and the polarisability is by Clausius and Mossotti's relation. A single permittivity is a mean over directions, and the single index and the reflectance follow from the mean electronic permittivity. The principal indices are listed lowest first, and the birefringence is their spread.", "Tensors have x along a and y in the plane of a and b, and a Born tensor is that of the atom at its site's listed position, with a row for each direction of the field.", "The structure's stability wasn't tested in HSE06.", "The values leave out spin–orbit coupling.", "The remaining notes are on the crystal's structure and ground state.", "The gap in r²SCAN is typically 20 to 30% too narrow, by our tests."], "values": {"electronic_permittivity": 6.05, "refractive_index": 2.46, "principal_refractive_indices": [2.292, 2.539, 2.539], "birefringence": 0.246, "reflectance_below_the_gap": 0.178, "electronic_polarisability_Å3_per_formula_unit": 15.6, "electronic_permittivity_tensor": [[6.45, 0, 0], [0, 6.45, 0], [0, 0, 5.25]], "born_charges_e": [{"site": "La", "mean": 4.23, "tensor": [[4.34, 0, 0], [0, 4.34, 0], [0, 0, 4.0]]}, {"site": "Y", "mean": 4.25, "tensor": [[4.43, 0, 0], [0, 4.43, 0], [0, 0, 3.88]]}, {"site": "O", "mean": -2.98, "tensor": [[-3.07, 0, 0], [0, -2.88, 0], [0, 0, -2.98]]}, {"site": "Te", "mean": -2.52, "tensor": [[-2.82, 0, 0], [0, -2.82, 0], [0, 0, -1.91]]}]}, "structure": {"cell": {"a": 4.024, "c": 12.85}, "sites": [["La", "2a", 0, 0, 0], ["Y", "2a", 0, 0, 0.3224], ["O", "4b", 0, 0.5, 0.4023], ["Te", "2a", 0, 0, 0.6629]], "relaxed_in": "r²SCAN", "starting_structure": "a calculated one from the Alexandria database"}, "ground_state": {"method": "r²SCAN", "program": "dft", "energy_above_hull_meV_per_atom": 21, "magnetic_order": "none"}, "run_times": {"this_property": ["HSE06 single point (5 atoms, 36 k-points): 5 s on 16 vCPUs (Intel Xeon).", "HSE06 DFPT permittivity and Born charges with their ground state (5 atoms, 36 k-points, further k-points of its own for the field's response): 91 s on 16 vCPUs (Intel Xeon).", "Together these used 26 vCPU-minutes."]}}